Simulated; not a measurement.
{"formula": "Y2Ru3", "space_group": "Cmce", "property": "relaxed structure and formation energy", "method": {"name": "r²SCAN", "program": "dft", "known_error": "On alloys and other crystals with few anions or none in our tests, it missed measured formation enthalpies by 0.05 eV per atom and volumes by 1.5% on average. Its competing phases and elements may have used any of our builds. Put on one zero, their energies agreed within 0.13 meV per atom in nine of ten, but about one magnetic run in fifty ended in another state."}, "notes": ["A learned potential took the relaxation's first steps, and DFT finished it. No distortion of lower symmetry was looked for, except any that an order of spins or orbitals brings, so the crystal may be unstable against one.", "The hull is built from a list of measured and predicted phases of these elements, in the same method. Most of those were relaxed by a learned potential and then loosely by DFT, which in a few left the potential's cell as it was.", "In our tests the cohesive energies of 22 transition metals missed by 0.4 eV per atom on average, and a compound carries its elements' errors in proportion.", "The states at the Fermi level are averaged over about 0.1 eV.", "A label such as Ru1 counts that element's sites, in the structure's order.", "The formation energy is relative to hcp Y (ferromagnetic in r²SCAN, unlike the real metal; the moments lower that metal by about 40 meV per Y atom) and hcp Ru.", "Our list of phases has no other structure of this formula, so none was compared."], "structure": {"cell": {"a": 5.868, "b": 9.54, "c": 7.139}, "sites": [["Y", "8f", 0, 0.1673, 0.4016], ["Ru", "4a", 0, 0, 0], ["Ru", "8e", 0.25, 0.4209, 0.25]], "relaxed_in": "r²SCAN", "before_relaxation": {"source": "a calculated one from the Alexandria database", "space_group": "Cmce", "cell": {"a": 5.845, "b": 9.625, "c": 7.22}, "sites": [["Y", "8f", 0, 0.1656, 0.3998], ["Ru", "4a", 0, 0, 0], ["Ru", "8e", 0.25, 0.4152, 0.25]]}}, "values": {"formation_energy_eV_per_atom": -0.257, "energy_above_hull_meV_per_atom": 61, "cohesive_energy_eV_per_atom": 5.68, "band_gap_eV": 0.0, "states_at_fermi_level_per_eV_per_atom": 0.59, "unenhanced_sommerfeld_coefficient_mJ_per_K2_per_mol_of_atoms": 1.38, "density_g_per_cm3": 7.99, "volume_Å3_per_atom": 19.98, "magnetic_order": "none", "dimensions_of_bonding": 3, "is_polar": false, "nearest_neighbours_Å": {"Ru–Ru": 2.43, "Y–Ru": 2.97}, "neighbours": {"Y": "10 Ru at 2.97 to 3.41 Å and 5 Y (1 at 3.49, 2 at 3.62 and 2 at 3.65 Å)", "Ru1": "4 Ru at 2.43 Å and 8 Y (2 at 3.25, 2 at 3.28 and 4 at 3.41 Å) [distorted icosahedron]", "Ru2": "4 Ru (2 at 2.43 and 2 at 2.93 Å, the nearest two 144° apart) and 6 Y (2 at 2.97, 2 at 3.01 and 2 at 3.03 Å)"}, "lowest_mixture_of_other_formulas": [{"formula": "YRu2", "space_group": "P6_3/mmc", "share_of_atoms": 0.75, "formation_energy_eV_per_atom": -0.314, "structure_is_from": "the Materials Project"}, {"formula": "Y3Ru2", "space_group": "I4/mmm", "share_of_atoms": 0.25, "formation_energy_eV_per_atom": -0.331, "structure_is_by_analogy": true}], "energy_above_that_mixture_meV_per_atom": 61}, "notes_on_the_results": {"notes": ["No lower state came from starting with parallel spins. The first, coarse run had moments, which died in the relaxation."]}, "run_times": {"relaxation_and_ground_state": ["The learned potential PET-MAD, first guess at the structure, which DFT may not use (10 atoms): 16 s on 4 vCPUs (Intel Xeon).", "r²SCAN single point, 5 runs (10 atoms): from 10 s (160 k-points, light settings) to 24 s (480 k-points) on 4 vCPUs (AMD EPYC), summing to 84 s.", "r²SCAN relaxation, 3 runs (10 atoms): from 18 s (480 k-points, 5 steps) to 21 s (192 k-points, spin-polarised, 7 steps) on 16 vCPUs (AMD EPYC), summing to 59 s.", "r²SCAN single point with band energies (10 atoms, 240 k-points, bands at 197 k-points): 14 s on 16 vCPUs (AMD EPYC).", "Together these used 26 vCPU-minutes."]}}